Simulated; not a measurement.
{"material": "amorphous SiO₂/largely crystalline HfO₂ with an oxide layer of 75% Ca and 25% W", "family": "dipole layers between amorphous silica and largely crystalline hafnia", "design": {"dopant": "W", "codopant": "Ca", "share": 75}, "added_cations_1e14_per_cm2": {"Ca": 5.44, "W": 1.81}, "method": "Learned potentials made this structure. NEP89 quenched the two films, and PET-MAD relaxed them, and then, with every mass set to 25 u, melted the middle of the stack at 5000 K, held it at 3200 K for 4.5 ps, cooled it to 1400 K in 9 ps and then to 100 K, and relaxed it. r²SCAN at 500 eV (PAW, Γ point, dipole correction) then relaxed it for up to 12 steps, towards 0.12 eV/Å. Atoms tagged 0 stayed where the potentials put them, and those tagged 2 moved as one body. The undoped stacks' and crystalline oxides' values were calculated beforehand in the DFT code, with the same PAW files. A threshold shift is the vacuum step of a blank, which is the same stack with a layer of HfO₂, less this stack's.", "check_against_measurements": "This method missed its check: for six elements, differences between mean shifts were 0.32 V off, where 0.25 was allowed and predicting no change gives 0.44. That supports a large change's direction, and not its size. The other quantities are unchecked. No measured shift was compared for Ca. No measured shift was compared for W.", "limits": "There is no silicon channel, gate metal or fixed charge, and the layer was put at the interface by hand. The potentials have no explicit long-range electrostatics. PET-MAD's energies favour large dipoles more than r²SCAN's do, so it probably exaggerates differences between layers. The slab's free faces can set its gap. The melt's height is fixed by an assumed volume for each oxide, which the added thickness mostly repeats.", "note": "This is one small glass. Its step scatters from glass to glass by 0.6 to 1.2 V, depending on the layer, so only the mean of many is a prediction. A state's shares are as the DFT code divides it among the atoms, and another division would give other shares.", "zero_of_the_shifts": "The blank only adds HfO₂ to HfO₂, which should shift nothing, yet its vacuum step lies 0.26 ± 0.05 V from that of the stack with no layer, for an unknown cause. So the zero of these shifts is unsure by about that much, and those from the blank were mostly more negative than the measured ones.", "threshold_shift_of_all_cells_V": {"mean": -0.67, "standard_error": 0.084, "cells": 128, "mean_from_the_stack_with_no_layer": -0.406}, "r2SCAN": {"vacuum_step_hafnia_less_silica_eV": -1.861, "slab_gap_eV": 2.974, "highest_filled_state_shares": {"Si": 0.05, "O": 0.94, "Hf": 0.0, "Ca": 0.01, "W": 0.0}, "lowest_empty_state_shares": {"Si": 0.01, "O": 0.38, "Hf": 0.03, "Ca": 0.0, "W": 0.57}, "threshold_shift_V": -0.072, "largest_force_left_eV_per_angstrom": 0.084, "dopants": {"Ca": {"effective_coordination_number": 4.52, "oxygen_bond_angstrom": 2.34, "share_of_its_oxygens_on_Si": 0.42, "share_of_its_oxygens_on_Hf": 0.62}, "W": {"effective_coordination_number": 4.53, "oxygen_bond_angstrom": 1.832, "share_of_its_oxygens_on_Si": 0.3, "share_of_its_oxygens_on_Hf": 0.5}}, "Si_O_Si_bridges": 41, "oxygens_on_one_Si": 14, "O_O_bonds": 0}, "structure_from_the_learned_potentials": {"cell_angstrom": [10.5, 10.5, 29.0], "elements": "Si O O O O Si Si O O O Si O Si O O Si Si O Si Si O O O O O O O Si O O Si O O O O O O O Si O Si Si O O Si O Si O O O O Si O O O O Si O O O Si O O Si O O Si O O Si Si Si O Hf Hf O O O O O O O O Hf O Hf O O O O O Hf O Hf O Hf O O O O O Hf Hf O O Hf Hf O O O O O Hf Hf O O O O Hf Hf O O O O Hf Hf O O O O Hf Hf O O Hf Hf O Hf Hf O O O Hf O O Ca O O O O Ca O W O O Ca W Ca O Ca O O O Ca", "tags": "00000101101101110010101010110010110000110110010101101101111000011010010022122212111111222121212112212111221211122211112212211211122222211221221111111111111111111111", "positions_angstrom": [[2.89, 8.423, 5.69], [7.888, 6.806, 6.038], [8.286, 2.009, 7.016], [9.665, 8.575, 5.542], [4.387, 8.602, 5.114], [8.82, 4.537, 14.27], [6.776, 9.222, 8.571], [3.284, 4.168, 10.493], [9.701, 8.946, 12.411], [8.072, 8.752, 7.707], [9.062, 1.726, 14.873], [0.589, 5.063, 10.042], [1.938, 3.24, 6.757], [3.436, 0.491, 12.664], [5.009, 5.82, 14.168], [9.45, 4.885, 9.61], [1.843, 8.073, 8.231], [3.144, 2.26, 6.277], [7.258, 5.414, 11.706], [1.388, 6.0, 6.231], [5.446, 2.32, 10.39], [4.971, 0.527, 5.524], [2.294, 8.572, 12.605], [1.742, 9.541, 5.332], [5.907, 4.739, 11.093], [8.966, 5.626, 8.226], [8.54, 5.641, 10.714], [5.884, 7.073, 13.583], [0.643, 9.047, 7.69], [0.4, 2.81, 6.452], [10.167, 1.943, 10.009], [2.182, 4.626, 5.994], [2.403, 9.829, 14.925], [7.874, 4.574, 12.946], [7.006, 9.18, 5.279], [5.868, 2.868, 5.969], [1.496, 6.551, 7.763], [10.315, 5.756, 5.934], [2.25, 10.01, 13.339], [6.194, 8.528, 9.847], [8.16, 8.385, 6.113], [4.746, 3.61, 11.076], [7.947, 4.619, 15.623], [10.125, 0.452, 6.062], [8.85, 5.644, 6.603], [1.094, 2.547, 10.553], [0.329, 9.528, 6.152], [2.121, 8.172, 9.795], [4.987, 1.571, 8.028], [9.217, 3.271, 9.735], [0.936, 0.396, 12.946], [9.874, 1.693, 7.034], [7.022, 0.512, 9.086], [4.39, 3.067, 12.541], [2.157, 7.042, 5.254], [5.367, 1.181, 14.147], [4.054, 1.786, 13.432], [7.0, 7.089, 14.78], [6.761, 6.852, 12.215], [5.635, 9.435, 7.444], [4.702, 1.822, 6.436], [6.578, 3.609, 8.33], [3.113, 8.473, 7.307], [9.935, 0.027, 12.486], [9.612, 0.911, 11.133], [1.97, 3.516, 8.342], [1.793, 3.863, 9.886], [10.328, 1.296, 8.518], [8.047, 4.34, 6.138], [6.19, 1.929, 9.007], [7.188, 3.207, 6.86], [5.518, 9.542, 5.831], [3.455, 2.159, 22.058], [10.454, 0.689, 23.451], [1.745, 7.748, 18.295], [6.95, 2.158, 22.063], [5.199, 4.646, 23.828], [5.205, 7.087, 23.879], [4.574, 1.165, 16.71], [5.206, 9.896, 23.824], [4.748, 6.893, 16.662], [5.241, 3.484, 20.172], [3.38, 8.996, 18.046], [5.198, 7.48, 18.525], [4.941, 8.325, 13.329], [10.323, 4.724, 19.716], [10.451, 4.687, 21.871], [10.449, 7.41, 22.066], [10.459, 9.938, 21.867], [9.193, 7.2, 16.578], [1.707, 9.893, 23.822], [6.115, 5.548, 15.957], [3.452, 4.687, 21.872], [3.545, 4.753, 19.799], [10.452, 2.161, 22.065], [8.586, 7.569, 18.471], [1.739, 0.584, 19.237], [3.452, 7.408, 22.068], [8.7, 4.646, 23.826], [8.882, 8.806, 20.154], [6.956, 7.406, 22.06], [5.299, 2.401, 18.316], [0.034, 10.128, 19.772], [5.008, 8.744, 20.201], [1.706, 1.834, 23.874], [3.455, 0.688, 23.449], [3.439, 10.103, 19.765], [8.698, 7.091, 23.886], [6.906, 8.601, 18.253], [7.014, 3.498, 18.231], [8.74, 3.482, 20.134], [3.458, 9.933, 21.868], [6.953, 5.94, 23.455], [8.701, 3.276, 22.353], [1.665, 3.952, 20.18], [3.087, 2.426, 14.573], [6.893, 6.114, 17.961], [10.008, 4.02, 17.745], [6.951, 0.691, 23.454], [8.702, 8.526, 22.35], [3.621, 3.584, 18.137], [1.7, 4.643, 23.827], [8.706, 9.899, 23.819], [8.652, 6.061, 19.869], [0.081, 5.79, 16.406], [1.702, 8.524, 22.35], [1.693, 8.669, 20.231], [9.169, 0.988, 19.212], [1.468, 7.236, 16.342], [5.2, 1.839, 23.881], [5.201, 3.278, 22.353], [5.205, 8.524, 22.352], [1.696, 7.085, 23.88], [6.953, 9.936, 21.87], [10.448, 5.939, 23.456], [6.996, 4.892, 19.717], [0.079, 9.065, 18.068], [1.703, 3.276, 22.351], [3.449, 5.938, 23.458], [7.497, 2.015, 15.243], [8.7, 1.839, 23.88], [6.953, 4.684, 21.872], [8.748, 2.397, 17.937], [3.103, 6.422, 18.884], [9.61, 3.083, 14.203], [1.449, 0.174, 16.764], [9.038, 0.477, 13.82], [1.88, 2.291, 16.895], [6.729, 9.722, 15.573], [4.926, 0.904, 19.518], [8.706, 8.397, 14.653], [4.979, 3.791, 16.141], [6.163, 0.83, 15.796], [5.303, 5.994, 19.938], [0.305, 6.31, 18.542], [0.717, 7.582, 11.402], [3.065, 3.362, 16.195], [4.356, 8.77, 11.148], [2.07, 4.776, 15.883], [3.35, 7.649, 14.986], [9.708, 1.376, 16.318], [9.993, 5.668, 14.411], [6.952, 1.158, 17.564], [7.004, 10.293, 19.661]]}, "structure_after_r2SCAN": {"cell_angstrom": [10.5, 10.5, 29.0], "elements": "Si O O O O Si Si O O O Si O Si O O Si Si O Si Si O O O O O O O Si O O Si O O O O O O O Si O Si Si O O Si O Si O O O O Si O O O O Si O O O Si O O Si O O Si O O Si Si Si O Hf Hf O O O O O O O O Hf O Hf O O O O O Hf O Hf O Hf O O O O O Hf Hf O O Hf Hf O O O O O Hf Hf O O O O Hf Hf O O O O Hf Hf O O O O Hf Hf O O Hf Hf O Hf Hf O O O Hf O O Ca O O O O Ca O W O O Ca W Ca O Ca O O O Ca", "tags": "00000101101101110010101010110010110000110110010101101101111000011010010022122212111111222121212112212111221211122211112212211211122222211221221111111111111111111111", "positions_angstrom": [[2.89, 8.423, 5.69], [7.888, 6.806, 6.038], [8.286, 2.009, 7.016], [9.665, 8.575, 5.542], [4.387, 8.602, 5.114], [8.845, 4.777, 14.207], [6.776, 9.222, 8.571], [3.312, 4.223, 10.441], [9.676, 9.11, 12.437], [8.072, 8.752, 7.707], [9.07, 1.997, 14.801], [0.617, 5.1, 10.025], [1.938, 3.24, 6.757], [3.402, 0.748, 12.549], [5.02, 6.063, 14.087], [9.486, 4.934, 9.605], [1.843, 8.073, 8.231], [3.144, 2.26, 6.277], [7.269, 5.544, 11.64], [1.388, 6.0, 6.231], [5.457, 2.372, 10.378], [4.971, 0.527, 5.524], [2.307, 8.767, 12.558], [1.742, 9.541, 5.332], [5.961, 4.838, 10.974], [8.966, 5.626, 8.226], [8.6, 5.722, 10.708], [5.902, 7.286, 13.456], [0.643, 9.047, 7.69], [0.4, 2.81, 6.452], [10.171, 2.006, 9.982], [2.182, 4.626, 5.994], [2.431, 10.101, 14.824], [7.84, 4.753, 12.932], [7.006, 9.18, 5.279], [5.868, 2.868, 5.969], [1.496, 6.551, 7.763], [10.315, 5.756, 5.934], [2.268, 10.234, 13.237], [6.194, 8.517, 9.835], [8.16, 8.385, 6.113], [4.797, 3.712, 11.004], [8.005, 4.879, 15.584], [10.125, 0.452, 6.062], [8.85, 5.644, 6.603], [1.1, 2.588, 10.543], [0.329, 9.528, 6.152], [2.113, 8.18, 9.797], [4.987, 1.571, 8.028], [9.229, 3.328, 9.704], [0.938, 0.566, 12.816], [9.874, 1.693, 7.034], [7.019, 0.52, 9.081], [4.486, 3.274, 12.511], [2.157, 7.042, 5.254], [5.32, 1.322, 14.079], [4.046, 1.998, 13.358], [7.016, 7.341, 14.657], [6.761, 6.989, 12.101], [5.635, 9.435, 7.444], [4.702, 1.822, 6.436], [6.578, 3.609, 8.33], [3.113, 8.473, 7.307], [9.923, 0.189, 12.459], [9.544, 1.026, 11.109], [1.97, 3.516, 8.342], [1.81, 3.901, 9.874], [10.328, 1.296, 8.518], [8.047, 4.34, 6.138], [6.194, 1.94, 9.002], [7.188, 3.207, 6.86], [5.518, 9.542, 5.831], [3.479, 2.58, 21.93], [10.478, 1.11, 23.323], [1.766, 8.142, 18.154], [6.974, 2.58, 21.934], [5.223, 5.067, 23.7], [5.229, 7.508, 23.75], [4.586, 1.502, 16.636], [5.23, 10.317, 23.696], [4.776, 7.194, 16.554], [5.261, 3.883, 20.049], [3.41, 9.378, 17.914], [5.225, 7.863, 18.398], [4.97, 8.54, 13.179], [10.349, 5.141, 19.599], [10.475, 5.108, 21.743], [10.473, 7.831, 21.937], [10.483, 10.359, 21.738], [9.215, 7.549, 16.457], [1.731, 10.314, 23.694], [6.153, 5.85, 15.877], [3.476, 5.108, 21.744], [3.553, 5.142, 19.665], [10.476, 2.582, 21.936], [8.637, 7.944, 18.369], [1.768, 0.991, 19.11], [3.476, 7.829, 21.94], [8.724, 5.067, 23.698], [8.919, 9.206, 20.023], [6.981, 7.827, 21.931], [5.315, 2.797, 18.201], [0.065, 10.53, 19.64], [5.032, 9.141, 20.069], [1.73, 2.256, 23.746], [3.479, 1.11, 23.321], [3.461, 10.486, 19.634], [8.722, 7.512, 23.758], [6.946, 8.97, 18.144], [7.024, 3.902, 18.121], [8.771, 3.885, 19.998], [3.482, 10.354, 21.739], [6.977, 6.361, 23.327], [8.725, 3.697, 22.225], [1.684, 4.355, 20.063], [3.077, 2.675, 14.479], [6.936, 6.495, 17.849], [10.055, 4.421, 17.644], [6.975, 1.112, 23.325], [8.726, 8.947, 22.222], [3.648, 3.986, 18.0], [1.724, 5.064, 23.698], [8.73, 10.32, 23.69], [8.668, 6.458, 19.781], [0.09, 6.134, 16.289], [1.726, 8.945, 22.222], [1.718, 9.077, 20.099], [9.184, 1.387, 19.121], [1.494, 7.557, 16.231], [5.224, 2.26, 23.753], [5.225, 3.699, 22.225], [5.229, 8.945, 22.224], [1.72, 7.506, 23.752], [6.977, 10.357, 21.742], [10.472, 6.36, 23.328], [7.007, 5.297, 19.6], [0.115, 9.479, 17.924], [1.727, 3.698, 22.223], [3.473, 6.359, 23.33], [7.477, 2.262, 15.039], [8.724, 2.26, 23.752], [6.978, 5.105, 21.743], [8.762, 2.815, 17.871], [3.093, 6.808, 18.779], [9.645, 3.33, 14.111], [1.492, 0.553, 16.633], [9.112, 0.683, 13.828], [1.907, 2.679, 16.812], [6.718, 10.0, 15.572], [4.94, 1.296, 19.396], [8.629, 8.772, 14.615], [5.024, 4.071, 16.03], [6.162, 1.127, 15.717], [5.313, 6.386, 19.804], [0.289, 6.743, 18.444], [0.686, 7.72, 11.458], [3.095, 3.7, 16.056], [4.311, 8.823, 11.016], [2.117, 5.115, 15.695], [3.362, 7.894, 14.858], [9.694, 1.742, 16.27], [10.015, 5.915, 14.306], [6.986, 1.568, 17.449], [7.021, 10.672, 19.534]]}, "run_times": ["melt and quench of 2 cells with the learned potential PET-MAD, 64 runs (164 atoms): 2,000 to 4,723 s each on 4 vCPUs (AMD EPYC, Intel Xeon).", "r²SCAN relaxation, 128 runs (164 atoms): 108 to 701 s each on 16 vCPUs (AMD EPYC, Intel Xeon).", "HSE06 single point, 4 runs (164 atoms): 412 to 460 s each on 16 vCPUs (AMD EPYC)."]}